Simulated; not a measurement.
{"formula": "Li2MnSiO4", "space_group": "Pmn2_1", "property": "band gap and magnetic moments under pressure", "method": {"name": "r²SCAN+U (U = 1.7 eV on Mn), from cells of slightly less and more volume with the shape and atoms relaxed, at 0 K", "program": "dft", "known_error": "In our tests of r²SCAN on nine mostly stiff crystals without moments, the gap's dE/d ln V was on average 1.0 eV from the measured one and its dE/dP 7 meV per GPa, though a soft crystal's error per GPa can be many times that, and those tests say nothing of a magnet's slopes."}, "notes": ["The remaining notes are on the crystal's structure and ground state.", "In our tests on oxides of divalent Mn or Ni, the gap in r²SCAN with a U was mostly too narrow, by up to 1.8 eV.", "r²SCAN+U can choose the wrong magnetic order, or give one to a crystal that really has none."], "structure": {"cell": {"a": 6.312, "b": 5.343, "c": 4.968}, "sites": [["Li", "4b", 0.2492, 0.1691, 0], ["Mn", "2a", 0, 0.3297, 0.4971], ["Si", "2a", 0, 0.6793, 0.0071], ["O", "2a", 0, 0.3839, 0.913], ["O", "2a", 0, 0.6875, 0.3365], ["O", "4b", 0.2118, 0.8212, 0.8932]], "relaxed_in": "r²SCAN+U (U = 1.7 eV on Mn)", "starting_structure": "a measured one from the Crystallography Open Database"}, "values": {"gap_slope_with_pressure_meV_per_GPa": 21.3, "gap_slope_with_log_volume_eV": -1.95, "least_direct_gap_slope_with_log_volume_eV": -2.07, "log_moment_slope_with_log_volume": 0.04, "hydrostatic_bulk_modulus_GPa": 91.3}, "ground_state": {"method": "r²SCAN+U", "program": "dft", "energy_above_hull_meV_per_atom": 0, "band_gap_eV": 3.94, "magnetic_order": "antiferromagnetic"}, "notes_on_the_results": {"notes": ["With 2% less and more volume (steps of 0.02 in ln V), and the shape and atoms relaxed, in the same magnetic order, the pressure changes by +1.90 and −1.75 GPa, which is a bulk modulus of 91.3 GPa. Each 1% of volume changes a by 0.12%, b by 0.50% and c by 0.38%.", "The r²SCAN+U gap changes by +39 meV when squeezed and by −39 meV when stretched, so dE/d ln V is −1.95 eV and dE/dP is 21.3 meV per GPa.", "The least direct gap changes by +41 meV when squeezed and by −42 meV when stretched, so its dE/d ln V is −2.07 eV and its dE/dP is 22.6 meV per GPa.", "The integral of the spin density's size, which is 0.62 μB per atom, changes by −0.08% when squeezed and by +0.07% when stretched, so d ln m/d ln V is 0.04."]}, "run_times": {"this_property": ["r²SCAN+U relaxation in a fixed cell, 7 runs (32 atoms, 5×5×5 k-mesh, spin-polarised): from 42 s (2 steps) to 79 s (5 steps) on 16 vCPUs (AMD EPYC), summing to 7.1 min.", "r²SCAN+U single point with band energies, 3 runs (32 atoms, 5×5×5 k-mesh, bands at 50 k-points, spin-polarised): 39 to 57 s each on 16 vCPUs (AMD EPYC), summing to 2.5 min.", "Together these used 2.6 vCPU-hours."]}}